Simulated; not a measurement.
{"formula": "NaLiB2N2H10", "space_group": "P-1", "property": "point defect", "of": {"defect": "S on N's site", "site": ["N", "2i", 0.1078, 0.7573, 0.1429]}, "method": {"name": "HSE06 supercell at one k-point, with the atoms held where r²SCAN left them after a search in PBEsol, and corrected for its size", "program": "VASP 6.6.1, with our DFT code for the band gap and the permittivities, and pydefect 0.10.1 for the correction"}, "notes": ["Charges from +1 to −1 were calculated, in a supercell of 128 atoms whose images lie 10.0 Å apart. There, at one mean-value k-point, away from Γ, VASP relaxed eleven defect structures with PBEsol, and then, with r²SCAN, the best at each charge that the defect held. A relaxation stops, often at its first step in the second functional, once it is predicted to gain under 4 meV more in the first or 8 meV in the second, and that gain is counted. One that runs out of steps may have up to 50 meV left. The size correction (after Kumagai and Oba) uses a static permittivity of 3.9 to 5.5 by axis. Of two sites it is on the one that is lowest at a charge of +1, by 0.01 eV in PBEsol. Its other charges were started only there, and on another site its levels may differ.", "Only the nearest neighbours are listed, so longer bonds may be left out.", "The remaining notes are on the crystal's structure and ground state.", "The gap in r²SCAN is typically 20 to 30% too narrow, by our tests."], "caution": "Some of these results are doubtful; see the notes after them.", "structure": {"cell": {"a": 5.056, "b": 7.147, "c": 8.777, "alpha": 102.55, "beta": 101.36, "gamma": 109.6}, "sites": [["Na", "2i", 0.1476, 0.268, 0.4813], ["Li", "2i", 0.4907, 0.061, 0.8697], ["B", "2i", -0.0366, 0.8717, 0.2478], ["B", "2i", 0.3551, 0.6894, 0.6967], ["N", "2i", 0.1078, 0.7573, 0.1429], ["N", "2i", 0.4883, 0.2214, 0.1163], ["H", "2i", 0.0452, 0.9756, 0.7941], ["H", "2i", -0.0232, 0.6825, 0.0262], ["H", "2i", 0.0974, 0.5725, 0.6704], ["H", "2i", 0.1159, 0.9365, 0.3904], ["H", "2i", 0.1325, 0.6419, 0.1868], ["H", "2i", 0.2677, 0.1704, 0.0979], ["H", "2i", 0.2911, 0.2366, 0.7577], ["H", "2i", 0.3625, 0.8316, 0.6373], ["H", "2i", 0.4738, 0.5898, 0.6231], ["H", "2i", 0.5394, 0.341, 0.0678]], "relaxed_in": "r²SCAN", "starting_structure": "a calculated one from the Open Quantum Materials Database"}, "values": {"host_band_gap_eV": 5.56, "stable_charges": [1, -1], "transition_levels": [{"charges": "+1/-1", "above_valence_band_eV": 3.92, "below_conduction_band_eV": 1.64}]}, "ground_state": {"method": "r²SCAN", "program": "our DFT code", "energy_above_hull_meV_per_atom": 34, "magnetic_order": "none"}, "notes_on_the_results": {"notes": ["VASP then ran HSE06 on three of the defect's structures and on the perfect cell, with the atoms held. Those are the states that were stable in r²SCAN or might become so, and the hybrid hasn't tested any other charge. The valence-band top is the perfect cell's highest level, moved by r²SCAN's step from its k-point to the true top, and the gap of 5.6 eV is HSE06's by our DFT code.", "As the Fermi level rises through the gap, the defect's charge goes from +1 to −1. (+1/−1) lies 3.92 eV above the valence-band top and 1.64 eV below the conduction-band bottom. It takes more than one electron at once (negative U), and there the charge 0 lies 0.80 eV higher.", "Counting from the valence-band top, the study from r²SCAN's energies, in the same gap, has (+1/−1) at 3.81 eV.", "At a charge of +1, it has 1 H at 1.34 Å, where N had 2 H at 1.02 Å (of which 1 H is now 3.37 Å away), and lies 0.4 Å off the site, and one H atom has moved 3.2 Å away from the defect's site. At a charge of −1, it has 1 H at 1.33 Å, where N had 2 H at 1.02 Å (of which 1 H is now 3.35 Å away), and one H atom has moved 3.0 Å away from the defect's site.", "HSE06 often makes so wide a gap too narrow, by a few tenths of an eV or, in the widest, by over 2 eV, so levels may lie further from one edge or both than is given, and one just inside the true gap may be missed.", "The remaining notes are on the crystal's structure and ground state.", "Learned potentials relaxed some other structures of this formula and put them higher, and DFT didn't calculate them, so one may still be lower."], "on_the_method": {"known_error": "Twenty donors' levels were 0.13 eV from measured ones on average, but the eight deeper than 0.1 eV were 0.3 off and the worst 1.2."}}, "run_times": {"this_property": ["Our DFT code, r²SCAN single point (32 atoms, 48 k-points): 3 s on 16 vCPUs (AMD EPYC).", "Our DFT code, HSE06 single point with band energies (32 atoms, 24 k-points, bands at 1 k-point): 50 s on 16 vCPUs (Intel Xeon).", "Our DFT code, r²SCAN single point with band energies (32 atoms, 72 k-points, bands at 4 k-points): 7 s on 16 vCPUs (Intel Xeon).", "Our DFT code, r²SCAN DFPT Γ-point phonons, permittivity and Born charges with their ground state (32 atoms, 48 k-points, further k-points of its own for the field's response): 49 s on 16 vCPUs (AMD EPYC).", "pydefect, finite-size charge corrections, 12 runs: 2 to 3 s each on 4 vCPUs, summing to 25 s.", "Its runs, timed or not, include those on the perfect crystal, and the semilocal search for the defect's structures."]}}